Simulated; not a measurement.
{"formula": "BaLa2PdO5", "space_group": "P4/mbm", "property": "electronic permittivity and Born charges", "method": {"name": "HSE06 perturbation theory, with the ions held, on the structure from r²SCAN", "program": "dft", "known_error": "In our tests of HSE06 on 19 crystals without moments, the electronic permittivity was typically 2% from the measured one, and at worst 35% too low."}, "notes": ["The indices and the reflectance, at normal incidence, hold well below the gap and above the vibrations, and the polarisability is by Clausius and Mossotti's relation. A single permittivity is a mean over directions, and the single index and the reflectance follow from the mean electronic permittivity. The principal indices are listed lowest first, and the birefringence is their spread.", "Tensors have x along a and y in the plane of a and b, and a Born tensor is that of the atom at its site's listed position, with a row for each direction of the field. An element's sites are numbered in the structure's order.", "The structure's stability wasn't tested in HSE06.", "The remaining notes are on the crystal's structure and ground state.", "In our tests on compounds of Rh, Ir, Pd, Pt or Au with oxygen or a halogen, the gap in r²SCAN was typically 30 to 50% narrower than HSE06's, which may itself be too wide."], "structure": {"cell": {"a": 6.886, "c": 5.939}, "sites": [["Ba", "2a", 0, 0, 0], ["La", "4h", 0.1747, 0.6747, 0.5], ["Pd", "2d", 0, 0.5, 0], ["O", "2b", 0, 0, 0.5], ["O", "8k", 0.3581, 0.8581, 0.2448]], "relaxed_in": "r²SCAN", "starting_structure": "a calculated one from the Open Quantum Materials Database"}, "values": {"electronic_permittivity": 4.76, "refractive_index": 2.18, "principal_refractive_indices": [2.157, 2.157, 2.229], "birefringence": 0.073, "reflectance_below_the_gap": 0.138, "electronic_polarisability_Å3_per_formula_unit": 18.7, "electronic_permittivity_tensor": [[4.65, 0, 0], [0, 4.65, 0], [0, 0, 4.97]], "born_charges_e": [{"site": "Ba", "mean": 2.83, "tensor": [[2.85, -0.07, 0], [0.07, 2.85, 0], [0, 0, 2.77]]}, {"site": "La", "mean": 4.33, "tensor": [[4.41, 0.48, 0], [0.48, 4.41, 0], [0, 0, 4.16]]}, {"site": "Pd", "mean": 1.19, "tensor": [[0.56, -1.14, 0], [-1.14, 0.56, 0], [0, 0, 2.46]]}, {"site": "O1", "mean": -2.76, "tensor": [[-3.09, 0.32, 0], [-0.32, -3.09, 0], [0, 0, -2.09]]}, {"site": "O2", "mean": -2.48, "tensor": [[-2.29, -0.38, 0.52], [-0.38, -2.29, 0.52], [0.69, 0.69, -2.87]]}]}, "ground_state": {"method": "r²SCAN", "program": "dft", "energy_above_hull_meV_per_atom": 0, "magnetic_order": "none"}, "run_times": {"this_property": ["HSE06 single point (18 atoms, 3×3×3 k-mesh): 12 s on 16 vCPUs (AMD EPYC).", "HSE06 DFPT permittivity and Born charges with their ground state (18 atoms, 3×3×3 k-mesh): 2.9 min on 32 vCPUs (AMD EPYC).", "Together these used 95 vCPU-minutes."]}}